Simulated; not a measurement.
{"formula": "CuFe3(PO4)4", "space_group": "Pm", "property": "orbital make-up of the electronic states", "method": {"name": "r²SCAN+U (U = 3 eV on Cu and 2.5 eV on Fe), with Löwdin's projections of the states", "program": "our DFT code", "known_error": "In our tests on eleven compounds of Cr to Ni, VASP's U, which acts on other orbitals than our DFT code's, gave the d states 1 to 9 points more of the valence edge, in one made the lowest empty state another band's, and moved the d states' centre up by up to 0.4 eV and the anion's p down by up to 0.6 in the five where those were compared, while another choice of orbitals often changes a share by 10 to 60% of itself."}, "notes": ["Our DFT code projects the states on free atoms' orbitals, made orthogonal by Löwdin's method, and our own script averages over energy, so counts and shares are approximate.", "A shell's centre is the mean energy of the middle 80% of its filled states, over all its element's atoms, and its marks are the means around their 10% and 90% points. Its count includes its share of the bonds, so a formally empty shell has one too.", "What a shell has below the lowest energy that is counted, as in the 2s bands of N, O and F, is left out, so its count can be short.", "Energies are from the valence-band top, and states are counted down to −12 eV. A shell may have gaps between its marks, so its centre is a mean and needn't be a level. Weight in a distant band can pull a mark far out, and the centre too.", "The U lowers the filled states of the shell that it acts on and raises the empty ones, so these figures depend on its size.", "The shares of the highest filled and the lowest empty state are means over any states that are degenerate with them. Those within 0.3 eV can differ, since a flatter band nearby can outweigh that state.", "The rest of the states lies in shells that aren't named, such as most elements' outer s, or in no orbital, as between the atoms. Most metals' empty p shells aren't projected on, so their neighbours' counts and shares take in part of that weight.", "The remaining notes are on the crystal's structure and ground state.", "In our tests on ten oxides and oxychlorides of divalent Cu, the gap in r²SCAN with a U missed measured ones by 0.4 eV on average, and was from 1.0 too narrow to 0.4 too wide.", "r²SCAN+U can choose the wrong magnetic order, or give one to a crystal that really has none.", "Where Cu is beyond divalent, the gap and the moments can be false: r²SCAN with a U gave both to LaCuO₃, whose films are paramagnetic metals (Wang et al., arXiv:2504.07369, 2025)."], "caution": "The crystal's structure or ground state is in some doubt; see the notes after the results.", "values": {"filled_shells": {"Cu 3d": {"electrons_per_atom": 9.0, "centre_eV": -4.22, "lower_mark_eV": -6.2, "upper_mark_eV": -1.8}, "Fe 3d": {"electrons_per_atom": 5.6, "centre_eV": -5.69, "lower_mark_eV": -7.4, "upper_mark_eV": -1.8}, "P 3p": {"electrons_per_atom": 1.0, "centre_eV": -5.04, "lower_mark_eV": -6.9, "upper_mark_eV": -2.3}, "O 2p": {"electrons_per_atom": 5.0, "centre_eV": -2.94, "lower_mark_eV": -6.7, "upper_mark_eV": -0.5}}, "shares_within_0.3_eV_of_the_valence_band_top_percent": {"O 2p": 90, "Fe 3d": 6, "Cu 3d": 2, "the rest": 2}, "shares_within_0.3_eV_of_the_conduction_band_bottom_percent": {"O 2p": 62, "Cu 3d": 30, "Fe 3d": 4, "P 3p": 1, "the rest": 3}, "shares_of_the_highest_filled_state_percent": {"O 2p": 84, "Fe 3d": 11, "Cu 3d": 2, "the rest": 3}, "shares_of_the_lowest_empty_state_percent": {"O 2p": 63, "Cu 3d": 28, "Fe 3d": 5, "P 3p": 1, "the rest": 3}, "other_spins_edge_below_the_valence_band_top_eV": 0.03, "other_spins_edge_above_the_conduction_band_bottom_eV": 2.28, "top_and_bottom_have_opposite_spins": true}, "structure": {"cell": {"a": 4.774, "b": 5.787, "c": 9.791, "beta": 90.43}, "sites": [["Cu", "1a", 0.0103, 0, 0.0004], ["Fe", "1a", 0.4129, 0, 0.4967], ["Fe", "1b", 0.506, 0.5, 0.953], ["Fe", "1b", 0.9097, 0.5, 0.4491], ["P", "1a", 0.551, 0, 0.8204], ["P", "1a", 0.8571, 0, 0.3131], ["P", "1b", 0.0646, 0.5, 0.1316], ["P", "1b", 0.3607, 0.5, 0.6307], ["O", "1a", 0.1696, 0, 0.3397], ["O", "1a", 0.237, 0, 0.8404], ["O", "1a", 0.6164, 0, 0.6691], ["O", "1a", 0.7878, 0, 0.1624], ["O", "1b", 0.1265, 0.5, 0.2835], ["O", "1b", 0.3007, 0.5, 0.7828], ["O", "1b", 0.6729, 0.5, 0.6066], ["O", "1b", 0.7514, 0.5, 0.1077], ["O", "2c", 0.2151, 0.2951, 0.0576], ["O", "2c", 0.2115, 0.2943, 0.5561], ["O", "2c", 0.7021, 0.2055, 0.8954], ["O", "2c", 0.7106, 0.2055, 0.3902]], "relaxed_in": "r²SCAN+U (U = 3 eV on Cu and 2.5 eV on Fe)", "starting_structure": "a calculated one from the Materials Project"}, "ground_state": {"method": "r²SCAN+U", "program": "our DFT code", "energy_above_hull_meV_per_atom": 47, "magnetic_order": "ferrimagnetic"}, "notes_on_the_results": {"notes": ["The remaining notes are on the crystal's structure and ground state.", "The electrons with a U may settle in several states, and this is the lowest that a search found in this cell."]}, "run_times": {"this_property": ["Our DFT code, r²SCAN+U single point with density of states (24 atoms, 90 k-points, 720-point k-mesh for the density of states, spin-polarised): 3.5 min on 16 vCPUs (AMD EPYC)."]}}